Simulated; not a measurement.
{"formula": "KLaSiSe4", "space_group": "P2_1", "property": "orbital make-up of the electronic states", "method": {"name": "r²SCAN+rVV10, with Löwdin's projections of the states", "program": "our DFT code", "known_error": "In our tests on 61 crystals, our DFT code and VASP agreed within 0.05 eV on a centre and 1 point on a share nine times in ten, but another choice of orbitals often changes a share by 10 to 60% of itself, and typically moves a centre by 0.1 eV, or by 0.3 for an early metal's d and 0.7 for a metal's p."}, "notes": ["Our DFT code projects the states on free atoms' orbitals, made orthogonal by Löwdin's method, and our own script averages over energy, so counts and shares are approximate.", "A shell's centre is the mean energy of the middle 80% of its filled states, over all its element's atoms, and its marks are the means around their 10% and 90% points. Its count includes its share of the bonds, so a formally empty shell has one too.", "Energies are from the valence-band top, and states are counted down to −12 eV, or −17 for K 3p, La 5d, Si 3p and Se 4p. A shell may have gaps between its marks, so its centre is a mean and needn't be a level. Weight in a distant band can pull a mark far out, and the centre too.", "The shares of the highest filled and the lowest empty state are means over any states that are degenerate with them. Those within 0.3 eV can differ, since a flatter band nearby can outweigh that state.", "The rest of the states lies in shells that aren't named, such as most elements' outer s, or in no orbital, as between the atoms. Most metals' empty p shells aren't projected on, so their neighbours' counts and shares take in part of that weight.", "The d shell of La is wide enough to take in part of the neighbours' states, so its weight in the filled states can be too high.", "The f shell of La is empty in the free atom, so its count is mixed in from other states, and its weight in the filled states depends much on the projection.", "r²SCAN puts the empty f levels of La too low, so their share of the lowest empty states can be too high.", "These states are calculated without spin–orbit coupling, which would split Se 4p.", "The remaining notes are on the crystal's structure and ground state.", "The gap in r²SCAN+rVV10 is typically 20 to 30% too narrow, by our tests."], "values": {"filled_shells": {"K 3p": {"electrons_per_atom": 6.0, "centre_eV": -13.26, "lower_mark_eV": -13.4, "upper_mark_eV": -13.1}, "La 5d": {"electrons_per_atom": 1.7, "centre_eV": null, "lower_mark_eV": null, "upper_mark_eV": -0.8}, "La 4f": {"electrons_per_atom": 0.2, "centre_eV": -1.07, "lower_mark_eV": -3.1, "upper_mark_eV": -0.4}, "Si 3p": {"electrons_per_atom": 2.3, "centre_eV": null, "lower_mark_eV": null, "upper_mark_eV": -2.8}, "Se 4p": {"electrons_per_atom": 4.7, "centre_eV": -1.83, "lower_mark_eV": -4.4, "upper_mark_eV": -0.5}}, "shares_within_0.3_eV_of_the_valence_band_top_percent": {"Se 4p": 92, "La 5d": 3, "La 4f": 2, "the rest": 3}, "shares_within_0.3_eV_of_the_conduction_band_bottom_percent": {"La 5d": 54, "Se 4p": 12, "La 4f": 11, "Si 3p": 2, "the rest": 21}, "shares_of_the_highest_filled_state_percent": {"Se 4p": 93, "La 5d": 3, "La 4f": 1, "the rest": 3}, "shares_of_the_lowest_empty_state_percent": {"La 5d": 61, "Se 4p": 14, "La 4f": 3, "Si 3p": 2, "the rest": 21}}, "structure": {"cell": {"a": 6.812, "b": 6.967, "c": 8.915, "beta": 107.93}, "sites": [["K", "2a", 0.2325, 0, 0.4342], ["La", "2a", 0.2688, 0.0103, 0.947], ["Si", "2a", 0.2877, 0.4829, 0.1892], ["Se", "2a", 0.0922, 0.4814, 0.3506], ["Se", "2a", 0.099, 0.449, 0.9305], ["Se", "2a", 0.4769, 0.7411, 0.7611], ["Se", "2a", 0.4883, 0.75, 0.2269]], "relaxed_in": "r²SCAN+rVV10", "starting_structure": "a calculated one from the Materials Project"}, "ground_state": {"method": "r²SCAN+rVV10", "program": "our DFT code", "energy_above_hull_meV_per_atom": 0, "magnetic_order": "none"}, "notes_on_the_results": {"notes": ["Part of La 5d lies far down, among the s bands, which pull its lower mark down to −11.1 eV, and can pull its centre too, which comes out at −2.79 eV, so neither is given as a value.", "Part of Si 3p lies far down, among the s bands, which pull its lower mark down to −12.2 eV, and can pull its centre too, which comes out at −5.81 eV, so neither is given as a value.", "The highest energy at which K 3p holds most of the states is −13.05 eV, with no empty range between that and the next filled states."]}, "run_times": {"this_property": ["Our DFT code, r²SCAN+rVV10 single point with density of states (14 atoms, 48 k-points, 504-point k-mesh for the density of states): 1.9 min on 16 vCPUs (AMD EPYC)."]}}